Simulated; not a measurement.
{"formula": "FeNb2Se4", "space_group": "C2/m", "property": "relaxed structure and formation energy", "method": {"name": "r²SCAN", "program": "dft", "known_error": "On magnetic metals in our tests, it missed measured formation enthalpies by 0.08 eV per atom and volumes by 2% on average. Its competing phases and elements may have used any of our builds. Put on one zero, their energies agreed within 0.13 meV per atom in nine of ten, but about one magnetic run in fifty ended in another state."}, "notes": ["A learned potential took the relaxation's first steps, and DFT finished it. No distortion of lower symmetry was looked for, except any that an order of spins or orbitals brings, so the crystal may be unstable against one.", "The hull is built from a list of measured and predicted phases of these elements, in the same method. Most of those were relaxed by a learned potential and then loosely by DFT, which in a few left the potential's cell as it was.", "In our tests the cohesive energies of 22 transition metals missed by 0.4 eV per atom on average, and a compound carries its elements' errors in proportion.", "The states at the Fermi level are averaged over about 0.1 eV.", "A label such as Se1 counts that element's sites, in the structure's order.", "The formation energy is relative to ferromagnetic bcc Fe, bcc Nb and trigonal Se.", "Without a U, r²SCAN can turn an insulating sulfide or selenide with moments into a metal, as r²SCAN did GaV₄S₈ in our tests, though most such metals had no gap in HSE06 either.", "r²SCAN can give a metal moments that are too large, or that the real one lacks, and can choose the wrong order.", "r²SCAN puts the magnetic metals Cr, Fe and Co too low in energy beside many of their compounds, so this crystal's energy above the hull may be too high."], "structure": {"cell": {"a": 13.887, "b": 3.508, "c": 6.327, "beta": 116.1}, "sites": [["Fe", "2a", 0, 0, 0], ["Nb", "4i", 0.2554, 0, 0.3161], ["Se", "4i", 0.1026, 0, 0.4428], ["Se", "4i", 0.3627, 0, 0.0251]], "relaxed_in": "r²SCAN", "before_relaxation": {"source": "a calculated one from the Alexandria database", "space_group": "C2/m", "cell": {"a": 13.822, "b": 3.473, "c": 6.365, "beta": 116.22}, "sites": [["Fe", "2a", 0, 0, 0], ["Nb", "4i", 0.2554, 0, 0.3139], ["Se", "4i", 0.0999, 0, 0.4386], ["Se", "4i", 0.3652, 0, 0.0316]]}}, "values": {"formation_energy_eV_per_atom": -0.826, "energy_above_hull_meV_per_atom": 62, "cohesive_energy_eV_per_atom": 4.77, "band_gap_eV": 0.0, "states_at_fermi_level_per_eV_per_atom": 0.3, "unenhanced_sommerfeld_coefficient_mJ_per_K2_per_mol_of_atoms": 0.71, "density_g_per_cm3": 6.69, "volume_Å3_per_atom": 19.77, "magnetic_order": "antiferromagnetic", "kind_of_order_is_decided_in_this_method": true, "net_moment_μB_per_formula_unit": 0.0, "dimensions_of_bonding": 3, "is_polar": false, "nearest_neighbours_Å": {"Fe–Se": 2.52, "Nb–Se": 2.58}, "neighbours": {"Fe": "6 Se (2 at 2.52 and 4 at 2.65 Å) and 2 Nb at 3.22 Å [FeSe₆ octahedron, angles 83 to 97°]", "Nb": "6 Se (3 at 2.58, 2 at 2.70 and 1 at 2.83 Å), 2 Nb at 2.97 Å and 1 Fe at 3.22 Å [NbSe₆ octahedron, angles 78 to 110°]", "Se1": "1 Fe at 2.52 Å and 3 Nb at 2.58 Å", "Se2": "2 Fe at 2.65 Å and 3 Nb (2 at 2.70 and 1 at 2.83 Å)"}, "shortest_distances_of_other_pairs_Å": {"Fe–Fe": 3.51}, "lowest_mixture_of_other_formulas": [{"formula": "FeNb4Se8", "space_group": "P6_3/mmc", "share_of_atoms": 0.929, "formation_energy_eV_per_atom": -0.956, "structure_is_from": "the Materials Project"}, {"formula": "Fe", "share_of_atoms": 0.071}], "energy_above_that_mixture_meV_per_atom": 62}, "notes_on_the_results": {"notes": ["Through its 6 Se, Fe shares faces with 2 Nb, edges with 2 Fe, and corners with 12 Nb. Through its 6 Se, Nb shares a face with 1 Fe, edges with 6 Nb, and corners with 6 Fe.", "Another structure of this formula, one from the Materials Project in space group P6_3/mmc, lies 99 meV per atom above the crystal."]}, "run_times": {"relaxation_and_ground_state": ["The learned potential PET-OMat, first guess at the structure, which DFT may not use (7 atoms): 11 s on 4 vCPUs (AMD EPYC).", "r²SCAN single point, 2 runs (7 atoms): 14 s (80 k-points, spin-polarised) and 21 s (384 k-points, light settings) on 4 vCPUs.", "r²SCAN single point, 20 runs (spin-polarised): from 9 s (7 atoms, 400 k-points, light settings) to 4.4 min (28 atoms, 120 k-points, light settings) on 16 vCPUs, summing to 21 min.", "r²SCAN relaxation, 4 runs (spin-polarised): from 26 s (7 atoms, 288 k-points, 8 steps) to 4.0 min (28 atoms, 80 k-points, 7 steps) on 16 vCPUs (AMD EPYC), summing to 6.0 min.", "r²SCAN single point with band energies (14 atoms, 384 k-points, bands at 236 k-points, spin-polarised): 68 s on 16 vCPUs (AMD EPYC).", "Together these used 7.6 vCPU-hours."]}}